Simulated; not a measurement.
{"formula": "Ba7Cu3H17", "space_group": "P31c", "property": "electric field gradients and quadrupole couplings", "method": {"name": "r²SCAN", "program": "dft", "known_error": "In our tests on 74 crystals, 83 quadrupole couplings of various elements lay typically 10% from the measured ones, and within 25% four times in five, though small ones can be far off."}, "notes": ["The gradients are for atoms at rest. Vzz is the tensor's principal value of largest size. A coupling is the size of eQVzz/h, for the isotope's tabulated quadrupole moment Q (Stone, IAEA, INDC(NDS)-0833, 2021). A site's number counts its element's sites in the structure's order.", "Our tests had no ²H.", "The remaining notes are on the crystal's structure and ground state.", "The gap in r²SCAN is typically 20 to 30% too narrow, by our tests."], "caution": "Some of these results are doubtful; see the notes after them.", "structure": {"cell": {"a": 11.74, "c": 7.491}, "sites": [["Ba", "2b", "1/3", "2/3", 0], ["Ba", "6c", 0.104, 0.5445, 0.4803], ["Ba", "6c", 0.1235, 0.2714, 0.8362], ["Cu", "6c", 0.1595, 0.8185, 0.2482], ["H", "2b", "1/3", "2/3", 0.3329], ["H", "2b", "1/3", "2/3", 0.6437], ["H", "6c", 0.074, 0.6712, 0.1666], ["H", "6c", 0.0865, 0.9006, 0.1835], ["H", "6c", 0.0991, 0.404, 0.1593], ["H", "6c", 0.1236, 0.4975, 0.822], ["H", "6c", 0.1705, 0.823, 0.4654]], "relaxed_in": "r²SCAN", "starting_structure": "a calculated one from the Materials Project"}, "values": {"sites": {"Ba1": {"Vzz_1e21_V_per_m2": -16.9, "asymmetry": 0.0, "isotope": "137Ba", "quadrupole_coupling_size_MHz": 96.6, "highest_NQR_line_MHz": 48.3}, "Ba2": {"Vzz_1e21_V_per_m2": 6.9, "asymmetry": 0.51, "isotope": "137Ba", "quadrupole_coupling_size_MHz": 39.4, "highest_NQR_line_MHz": 20.5}, "Ba3": {"Vzz_1e21_V_per_m2": 9.91, "asymmetry": 0.45, "isotope": "137Ba", "quadrupole_coupling_size_MHz": 56.5, "highest_NQR_line_MHz": 29.2}, "Cu": {"Vzz_1e21_V_per_m2": 0.53, "asymmetry": 0.97, "Vzz_axis": "at 56° to the line to its nearest atom, an H", "isotope": "63Cu", "quadrupole_coupling_size_MHz": 2.8, "highest_NQR_line_MHz": 1.6}, "H1": {"Vzz_1e21_V_per_m2": 0.064, "asymmetry": 0.0, "isotope": "2H", "quadrupole_coupling_size_MHz": 0.0044, "highest_NQR_line_MHz": 0.0033}, "H2": {"Vzz_1e21_V_per_m2": 0.006, "asymmetry": 0.0, "isotope": "2H", "quadrupole_coupling_size_MHz": 0.0004, "highest_NQR_line_MHz": 0.0003}, "H3": {"Vzz_1e21_V_per_m2": 0.74, "asymmetry": 0.1, "isotope": "2H", "quadrupole_coupling_size_MHz": 0.051, "highest_NQR_line_MHz": 0.04}, "H4": {"Vzz_1e21_V_per_m2": 0.46, "asymmetry": 0.1, "isotope": "2H", "quadrupole_coupling_size_MHz": 0.032, "highest_NQR_line_MHz": 0.025}, "H5": {"Vzz_1e21_V_per_m2": 0.68, "asymmetry": 0.14, "isotope": "2H", "quadrupole_coupling_size_MHz": 0.047, "highest_NQR_line_MHz": 0.037}, "H6": {"Vzz_1e21_V_per_m2": -0.04, "asymmetry": 0.96, "isotope": "2H", "quadrupole_coupling_size_MHz": 0.0027, "highest_NQR_line_MHz": 0.0027}, "H7": {"Vzz_1e21_V_per_m2": 0.69, "asymmetry": 0.02, "isotope": "2H", "quadrupole_coupling_size_MHz": 0.048, "highest_NQR_line_MHz": 0.036}}}, "ground_state": {"method": "r²SCAN", "program": "dft", "energy_above_hull_meV_per_atom": 1, "magnetic_order": "none"}, "notes_on_the_results": {"notes": ["By Löwdin's projections, Cu's d orbitals hold 9.73 electrons, and dxy + dx²−y² − (dxz + dyz)/2 − dz² is −0.01, with z along the axis of Vzz. These counts move charge from anions to cations, so they compare only between sites with like neighbours, and to about 0.03 electron. A positive imbalance makes Vzz more positive, but uneven p orbitals, which aren't counted, often outweigh it.", "Where the asymmetry is near 1, Vzz's sign and axis say little."]}, "run_times": {"this_property": ["r²SCAN single point with electric field gradients (54 atoms, 80 k-points): 30 s on 16 vCPUs (AMD EPYC).", "r²SCAN single point (54 atoms, 80 k-points): 47 s on 16 vCPUs (AMD EPYC).", "Together these used 21 vCPU-minutes."]}}